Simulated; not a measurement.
{"formula": "Rh5Ir7", "space_group": "C2/m", "property": "orbital make-up of the electronic states", "method": {"name": "r²SCAN, with Löwdin's projections of the states", "program": "our DFT code", "known_error": "In our tests on 61 crystals, our DFT code and VASP agreed within 0.05 eV on a centre and 1 point on a share nine times in ten, but another choice of orbitals often changes a share by 10 to 60% of itself, and typically moves a centre by 0.1 eV, or by 0.3 for an early metal's d and 0.7 for a metal's p."}, "notes": ["Our DFT code projects the states on free atoms' orbitals, made orthogonal by Löwdin's method, and our own script averages over energy, so counts and shares are approximate.", "A shell's centre is the mean energy of the middle 80% of its filled states, over all its element's atoms, and its marks are the means around their 10% and 90% points. Its count includes its share of the bonds, so a formally empty shell has one too.", "Energies are from the Fermi level, and states are counted down to −12 eV. A shell may have gaps between its marks, so its centre is a mean and needn't be a level. Weight in a distant band can pull a mark far out, and the centre too.", "Densities of states are of both spins, and are converged to about 5%, except beside narrow peaks and in dips. Those at the Fermi level are averaged over about 0.1 eV, so beside a steep edge they take in its tail.", "The rest of the states lies in shells that aren't named, such as most elements' outer s, or in no orbital, as between the atoms. Most metals' empty p shells aren't projected on, so their neighbours' counts and shares take in part of that weight.", "These states are calculated without spin–orbit coupling, which would split Ir 5d."], "values": {"filled_shells": {"Rh 4d": {"electrons_per_atom": 8.2, "centre_eV": -3.31, "lower_mark_eV": -6.2, "upper_mark_eV": -0.8}, "Ir 5d": {"electrons_per_atom": 7.8, "centre_eV": -3.92, "lower_mark_eV": -6.6, "upper_mark_eV": -0.9}}, "states_at_the_fermi_level_per_eV_per_atom": 1.06, "mean_states_per_eV_per_atom_in_ranges_from_the_fermi_level": {"−1.5 to 0 eV": 1.04, "−0.3 to 0 eV": 1.03, "0 to 0.3 eV": 1.16, "0 to 1.5 eV": 1.1}, "shares_at_the_fermi_level_percent": {"Ir 5d": 52, "Rh 4d": 43, "the rest": 5}, "states_at_the_fermi_level_per_eV_per_atom_of_its_element": {"Rh 4d": 1.1, "Ir 5d": 0.95}}, "structure": {"cell": {"a": 14.072, "b": 2.707, "c": 9.991, "beta": 117.91}, "sites": [["Rh", "2a", 0, 0, 0], ["Rh", "4i", 0.166, 0, 0.4978], ["Rh", "4i", 0.3049, 0, 0.2501], ["Ir", "2d", 0, 0.5, 0.5], ["Ir", "4i", 0.0263, 0, 0.7496], ["Ir", "4i", 0.3324, 0, 0], ["Ir", "4i", 0.3617, 0, 0.7509]], "relaxed_in": "r²SCAN", "starting_structure": "a calculated one from the Alexandria database"}, "ground_state": {"method": "r²SCAN", "program": "our DFT code", "energy_above_hull_meV_per_atom": 32, "magnetic_order": "none"}, "notes_on_the_results": {"notes": ["Within 1.5 eV of the Fermi level the density of states, per eV and atom and averaged over about 0.1 eV, is highest (1.55) at +0.70 eV. Within 1.5 eV of the Fermi level it is lowest (0.26) at the upper end of that range."]}, "run_times": {"this_property": ["Our DFT code, r²SCAN single point with density of states (12 atoms, 14×14×14 k-mesh, 25×25×25 k-mesh for the density of states): 13 min on 16 vCPUs (Intel Xeon)."]}}